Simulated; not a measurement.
{"material": "amorphous SiO₂/largely crystalline HfO₂ with an oxide layer of 75% In and 25% Ca", "family": "dipole layers between amorphous silica and largely crystalline hafnia", "design": {"dopant": "Ca", "codopant": "In", "share": 75}, "added_cations_1e14_per_cm2": {"Ca": 1.81, "In": 5.44}, "method": "Learned potentials made this structure. NEP89 quenched the two films, and PET-MAD relaxed them, and then, with every mass set to 25 u, melted the middle of the stack at 5000 K, held it at 3200 K for 4.5 ps, cooled it to 1400 K in 9 ps and then to 100 K, and relaxed it. r²SCAN at 500 eV (PAW, Γ point, dipole correction) then relaxed it for up to 12 steps, towards 0.12 eV/Å. Atoms tagged 0 stayed where the potentials put them, and those tagged 2 moved as one body. The undoped stacks' and crystalline oxides' values were calculated beforehand in the DFT code, with the same PAW files. A threshold shift is the vacuum step of a blank, which is the same stack with a layer of HfO₂, less this stack's.", "check_against_measurements": "This method missed its check: for six elements, differences between mean shifts were 0.32 V off, where 0.25 was allowed and predicting no change gives 0.44. That supports a large change's direction, and not its size. The other quantities are unchecked. No measured shift was compared for Ca. No measured shift was compared for In.", "limits": "There is no silicon channel, gate metal or fixed charge, and the layer was put at the interface by hand. The potentials have no explicit long-range electrostatics. PET-MAD's energies favour large dipoles more than r²SCAN's do, so it probably exaggerates differences between layers. The slab's free faces can set its gap. The melt's height is fixed by an assumed volume for each oxide, which the added thickness mostly repeats.", "note": "This is one small glass. Its step scatters from glass to glass by 0.6 to 1.2 V, depending on the layer, so only the mean of many is a prediction. A state's shares are as the DFT code divides it among the atoms, and another division would give other shares.", "zero_of_the_shifts": "The blank only adds HfO₂ to HfO₂, which should shift nothing, yet its vacuum step lies 0.26 ± 0.05 V from that of the stack with no layer, for an unknown cause. So the zero of these shifts is unsure by about that much, and those from the blank were mostly more negative than the measured ones.", "threshold_shift_of_all_cells_V": {"mean": -0.485, "standard_error": 0.079, "cells": 127, "mean_from_the_stack_with_no_layer": -0.219}, "r2SCAN": {"vacuum_step_hafnia_less_silica_eV": -0.401, "slab_gap_eV": 2.465, "highest_filled_state_shares": {"Si": 0.0, "O": 0.95, "Hf": 0.05, "Ca": 0.0, "In": 0.0}, "lowest_empty_state_shares": {"Si": 0.04, "O": 0.54, "Hf": 0.03, "Ca": 0.03, "In": 0.36}, "threshold_shift_V": -0.56, "largest_force_left_eV_per_angstrom": 0.082, "dopants": {"Ca": {"effective_coordination_number": 4.36, "oxygen_bond_angstrom": 2.406, "share_of_its_oxygens_on_Si": 0.45, "share_of_its_oxygens_on_Hf": 0.55}, "In": {"effective_coordination_number": 4.48, "oxygen_bond_angstrom": 2.11, "share_of_its_oxygens_on_Si": 0.38, "share_of_its_oxygens_on_Hf": 0.62}}, "Si_O_Si_bridges": 43, "oxygens_on_one_Si": 10, "O_O_bonds": 0}, "structure_from_the_learned_potentials": {"cell_angstrom": [10.5, 10.5, 29.0], "elements": "Si O Si O O Si Si O Si O O O O Si O Si O O O O Si O Si O O Si Si Si O O O O Si O O Si O O O Si O O O Si O Si O O O O O O O Si Si O O O O O O O Si Si Si O Si O O Si O O Hf Hf Hf Hf Hf O O O Hf Hf O Hf Hf O O O O O O Hf O O O O O O Hf Hf O Hf O O O O O O Hf O O O Hf O Hf O Hf Hf O O O O O Hf O Hf O O O O O Hf Hf O Hf Hf O O O O O O O O O O Ca O O In In O Ca O In In O O O In O O In", "tags": "1111001010010000000001011110000101010010101000101011001100011111111100112221222221112211211212121111121211121212221211212212121212211221211121221111111111111111111", "positions_angstrom": [[7.146, 4.791, 9.08], [4.265, 2.622, 17.562], [1.072, 0.852, 11.816], [5.954, 4.141, 14.838], [0.617, 8.298, 5.79], [5.634, 7.336, 8.47], [2.071, 5.574, 14.738], [6.863, 6.361, 8.92], [7.315, 4.585, 13.989], [8.092, 10.269, 7.866], [0.619, 5.64, 5.925], [4.954, 8.05, 9.817], [3.835, 1.949, 5.299], [0.667, 4.243, 6.756], [4.625, 6.351, 7.644], [8.202, 0.136, 6.272], [4.425, 3.103, 7.541], [7.179, 9.641, 5.46], [0.771, 4.534, 8.354], [8.822, 2.155, 8.5], [4.677, 1.736, 8.379], [6.011, 4.012, 10.023], [8.435, 2.931, 7.133], [2.494, 8.937, 9.6], [3.014, 4.372, 15.335], [2.03, 6.609, 11.858], [3.855, 1.422, 11.433], [1.352, 7.004, 6.386], [7.817, 1.752, 6.149], [5.42, 7.312, 5.298], [9.778, 3.491, 6.433], [10.338, 8.889, 10.193], [3.579, 0.453, 5.942], [7.594, 2.407, 11.779], [2.006, 3.444, 6.323], [3.72, 8.779, 10.622], [9.753, 10.49, 5.791], [1.272, 7.04, 8.019], [3.206, 7.786, 11.856], [5.799, 8.831, 5.864], [4.04, 10.206, 11.43], [2.869, 7.014, 5.837], [1.311, 10.152, 12.83], [7.788, 0.97, 8.914], [6.238, 1.427, 8.703], [0.658, 9.84, 6.287], [8.31, 4.482, 10.201], [2.009, 0.063, 5.733], [10.034, 6.38, 9.856], [0.725, 9.852, 7.896], [8.172, 0.398, 10.38], [8.216, 0.221, 13.086], [3.978, 0.544, 7.52], [3.627, 3.347, 6.145], [9.903, 7.552, 10.975], [1.148, 0.569, 10.199], [5.976, 8.555, 7.457], [4.214, 4.76, 5.546], [7.401, 4.099, 7.656], [0.54, 7.22, 12.12], [8.439, 7.641, 11.606], [4.029, 1.83, 9.877], [7.175, 3.824, 11.188], [0.919, 5.932, 9.162], [8.578, 1.115, 11.78], [2.333, 5.623, 13.108], [1.04, 9.667, 9.446], [6.843, 4.753, 12.452], [4.566, 9.791, 5.382], [4.319, 6.324, 6.042], [10.115, 1.605, 11.958], [2.027, 5.9, 10.38], [6.867, 4.394, 22.17], [9.455, 2.641, 23.269], [4.204, 9.643, 23.261], [0.502, 2.692, 19.446], [9.457, 9.64, 23.266], [8.308, 0.894, 23.694], [5.458, 6.142, 21.686], [2.736, 6.143, 21.881], [1.621, 4.394, 22.173], [5.281, 6.021, 19.55], [4.161, 0.694, 19.164], [8.205, 4.431, 18.627], [9.454, 6.14, 23.268], [5.498, 4.397, 23.645], [8.964, 6.154, 19.469], [1.198, 0.869, 20.004], [0.248, 7.896, 23.635], [6.644, 9.583, 18.131], [3.398, 1.147, 15.28], [1.621, 7.894, 22.165], [4.453, 5.697, 17.535], [8.306, 4.394, 23.697], [1.655, 2.455, 17.746], [0.247, 4.389, 23.642], [9.094, 9.968, 18.846], [9.056, 2.441, 19.15], [3.447, 7.495, 17.125], [3.126, 0.887, 17.304], [1.376, 7.902, 20.069], [6.87, 7.889, 22.166], [1.386, 4.4, 20.076], [2.734, 2.646, 21.885], [7.667, 6.162, 14.384], [2.368, 1.86, 11.972], [4.269, 7.866, 19.084], [0.209, 2.636, 21.687], [5.306, 2.614, 19.387], [7.988, 6.14, 21.875], [6.718, 7.951, 20.1], [5.455, 2.652, 21.685], [6.871, 0.894, 22.167], [2.734, 9.644, 21.873], [0.564, 9.557, 19.236], [5.497, 0.895, 23.634], [7.876, 1.029, 18.122], [5.295, 9.592, 19.609], [8.308, 7.887, 23.694], [6.685, 4.391, 20.071], [7.983, 2.645, 21.88], [3.057, 7.897, 23.692], [6.647, 0.918, 19.94], [4.204, 2.645, 23.271], [7.854, 8.065, 16.486], [1.618, 0.893, 22.167], [6.829, 6.214, 18.239], [3.057, 0.892, 23.692], [2.356, 7.076, 15.346], [0.206, 9.645, 21.681], [5.498, 7.894, 23.638], [6.128, 9.198, 16.091], [8.139, 7.971, 18.541], [3.057, 4.397, 23.702], [4.206, 6.144, 23.271], [0.495, 6.178, 19.378], [5.457, 9.639, 21.678], [6.934, 0.614, 16.165], [4.19, 9.533, 16.767], [4.168, 4.313, 19.652], [0.213, 6.139, 21.688], [10.297, 4.4, 18.132], [0.248, 0.889, 23.641], [7.98, 9.641, 21.884], [1.975, 6.162, 17.914], [4.802, 2.064, 12.588], [9.738, 6.825, 16.032], [6.831, 2.825, 18.054], [8.286, 4.926, 16.639], [6.235, 5.712, 16.295], [9.972, 3.658, 16.121], [6.033, 9.118, 14.055], [3.174, 9.686, 13.859], [8.484, 3.479, 14.28], [7.36, 7.96, 13.203], [4.194, 2.854, 14.446], [0.52, 5.161, 15.118], [5.12, 7.403, 15.919], [10.179, 7.781, 18.089], [8.157, 1.413, 14.742], [9.295, 1.748, 16.451], [1.76, 9.89, 17.72], [2.922, 4.24, 17.782]]}, "structure_after_r2SCAN": {"cell_angstrom": [10.5, 10.5, 29.0], "elements": "Si O Si O O Si Si O Si O O O O Si O Si O O O O Si O Si O O Si Si Si O O O O Si O O Si O O O Si O O O Si O Si O O O O O O O Si Si O O O O O O O Si Si Si O Si O O Si O O Hf Hf Hf Hf Hf O O O Hf Hf O Hf Hf O O O O O O Hf O O O O O O Hf Hf O Hf O O O O O O Hf O O O Hf O Hf O Hf Hf O O O O O Hf O Hf O O O O O Hf Hf O Hf Hf O O O O O O O O O O Ca O O In In O Ca O In In O O O In O O In", "tags": "1111001010010000000001011110000101010010101000101011001100011111111100112221222221112211211212121111121211121212221211212212121212211221211121221111111111111111111", "positions_angstrom": [[7.119, 4.786, 9.07], [4.11, 2.668, 17.27], [1.035, 0.863, 11.773], [5.851, 4.148, 14.74], [0.617, 8.298, 5.79], [5.634, 7.336, 8.47], [1.966, 5.584, 14.574], [6.863, 6.361, 8.92], [7.17, 4.611, 13.844], [8.092, 10.269, 7.866], [0.619, 5.64, 5.925], [4.968, 8.063, 9.809], [3.835, 1.949, 5.299], [0.667, 4.243, 6.756], [4.625, 6.351, 7.644], [8.202, 0.136, 6.272], [4.425, 3.103, 7.541], [7.179, 9.641, 5.46], [0.771, 4.534, 8.354], [8.822, 2.155, 8.5], [4.677, 1.736, 8.379], [5.954, 3.968, 9.922], [8.435, 2.931, 7.133], [2.506, 8.959, 9.584], [2.882, 4.402, 15.232], [2.068, 6.6, 11.792], [3.834, 1.426, 11.424], [1.352, 7.004, 6.386], [7.817, 1.752, 6.149], [5.42, 7.312, 5.298], [9.778, 3.491, 6.433], [10.358, 8.857, 10.16], [3.579, 0.453, 5.942], [7.523, 2.331, 11.691], [2.006, 3.444, 6.323], [3.729, 8.795, 10.607], [9.753, 10.49, 5.791], [1.272, 7.04, 8.019], [3.232, 7.78, 11.822], [5.799, 8.831, 5.864], [4.03, 10.215, 11.406], [2.869, 7.014, 5.837], [1.247, 10.127, 12.739], [7.788, 0.97, 8.914], [6.238, 1.427, 8.703], [0.658, 9.84, 6.287], [8.247, 4.451, 10.212], [2.009, 0.063, 5.733], [10.034, 6.344, 9.87], [0.725, 9.852, 7.896], [8.188, 0.338, 10.341], [8.192, 0.166, 13.019], [3.978, 0.544, 7.52], [3.627, 3.347, 6.145], [9.926, 7.538, 10.973], [1.103, 0.59, 10.157], [5.976, 8.555, 7.457], [4.214, 4.76, 5.546], [7.401, 4.099, 7.656], [0.593, 7.22, 12.085], [8.487, 7.65, 11.637], [4.008, 1.819, 9.86], [7.07, 3.747, 11.123], [0.917, 5.93, 9.153], [8.562, 1.075, 11.73], [2.361, 5.552, 12.977], [1.045, 9.668, 9.44], [6.62, 4.677, 12.333], [4.566, 9.791, 5.382], [4.319, 6.324, 6.042], [10.078, 1.616, 11.928], [2.067, 5.91, 10.315], [6.717, 4.442, 21.89], [9.305, 2.688, 22.988], [4.054, 9.691, 22.981], [0.339, 2.736, 19.2], [9.307, 9.688, 22.986], [8.158, 0.942, 23.414], [5.308, 6.189, 21.405], [2.586, 6.19, 21.601], [1.471, 4.441, 21.892], [5.14, 6.074, 19.289], [4.023, 0.745, 18.894], [8.055, 4.484, 18.349], [9.304, 6.187, 22.988], [5.348, 4.444, 23.365], [8.811, 6.21, 19.198], [1.067, 0.909, 19.714], [0.098, 7.943, 23.354], [6.492, 9.614, 17.861], [3.178, 1.169, 15.078], [1.471, 7.942, 21.884], [4.296, 5.782, 17.298], [8.156, 4.441, 23.416], [1.478, 2.496, 17.48], [0.097, 4.437, 23.362], [8.933, 10.012, 18.579], [8.893, 2.486, 18.916], [3.275, 7.552, 16.905], [2.926, 0.92, 17.087], [1.22, 7.948, 19.786], [6.72, 7.936, 21.886], [1.262, 4.443, 19.793], [2.584, 2.693, 21.604], [7.465, 6.211, 14.157], [2.336, 1.852, 11.939], [4.119, 7.929, 18.833], [0.059, 2.683, 21.406], [5.159, 2.664, 19.108], [7.838, 6.187, 21.594], [6.574, 8.002, 19.82], [5.305, 2.699, 21.405], [6.721, 0.941, 21.886], [2.584, 9.692, 21.593], [0.393, 9.6, 18.985], [5.347, 0.943, 23.353], [7.732, 1.088, 17.886], [5.152, 9.635, 19.349], [8.158, 7.934, 23.414], [6.535, 4.457, 19.789], [7.833, 2.693, 21.6], [2.907, 7.945, 23.411], [6.498, 0.97, 19.66], [4.054, 2.693, 22.991], [7.699, 8.13, 16.175], [1.468, 0.941, 21.887], [6.682, 6.28, 17.972], [2.907, 0.94, 23.412], [2.206, 7.12, 15.11], [0.056, 9.692, 21.401], [5.348, 7.942, 23.357], [5.951, 9.273, 15.852], [7.991, 8.018, 18.245], [2.907, 4.444, 23.422], [4.056, 6.192, 22.99], [0.333, 6.222, 19.121], [5.307, 9.687, 21.398], [6.707, 0.705, 15.939], [4.0, 9.586, 16.492], [4.028, 4.357, 19.385], [0.063, 6.186, 21.407], [10.151, 4.428, 17.908], [0.098, 0.936, 23.36], [7.83, 9.688, 21.604], [1.81, 6.22, 17.655], [4.772, 2.092, 12.56], [9.624, 6.92, 15.711], [6.679, 2.89, 17.781], [8.19, 5.012, 16.384], [6.095, 5.826, 16.049], [9.868, 3.69, 15.908], [5.839, 9.243, 13.816], [3.079, 9.637, 13.826], [8.365, 3.526, 14.077], [7.223, 8.079, 13.063], [4.114, 2.867, 14.427], [0.402, 5.183, 14.881], [4.947, 7.48, 15.659], [10.018, 7.825, 17.798], [7.962, 1.5, 14.564], [9.131, 1.794, 16.253], [1.586, 9.9, 17.455], [2.763, 4.295, 17.558]]}, "run_times": ["melt and quench of 2 cells with the learned potential PET-MAD, 64 runs (163 atoms): 2,152 to 5,158 s each on 4 vCPUs (AMD EPYC, Intel Xeon).", "r²SCAN relaxation, 127 runs (163 atoms): 127 to 1,056 s each on 16 vCPUs (AMD EPYC, Intel Xeon).", "HSE06 single point, 4 runs (163 atoms): 449 to 488 s each on 16 vCPUs (AMD EPYC)."]}